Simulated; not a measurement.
{"formula": "C6H6MnO6S", "space_group": "Pnma", "property": "refractive index and optical absorption", "method": {"name": "r²SCAN+rVV10 by independent particles, moved to HSE06's gap, without excitons, local fields, phonons or spin–orbit coupling", "program": "dft", "known_error": "We have no test on magnets, and in our tests on 54 other crystals with direct gaps over 1.2 eV, it missed the refractive index measured below the gap by 3% on average."}, "notes": ["In a magnet one shift for all transitions is crude, and those within an ion's own shell, which colour many such crystals, are missing.", "The onsets share the error of HSE06's gap. In our tests on eight chalcogenides of divalent manganese, HSE06 missed the measured gap by 0.3 eV on average, and was about 1 eV too narrow in the one oxide.", "The remaining notes are on the crystal's structure and ground state.", "Without a U, the gap in r²SCAN+rVV10 of a compound with moments on an open d shell can be several times too narrow.", "r²SCAN+rVV10 can choose the wrong magnetic order, or give one to a crystal that really has none."], "structure": {"cell": {"a": 7.032, "b": 17.912, "c": 6.869}, "sites": [["Mn", "4a", 0, 0, 0], ["H", "8d", 0.0907, 0.0644, 0.3641], ["H", "8d", 0.1085, 0.5282, 0.6486], ["H", "8d", 0.2119, 0.6763, 0.8414], ["C", "8d", 0.2125, 0.1034, 0.7088], ["C", "8d", 0.2364, 0.7109, 0.9682], ["C", "8d", 0.2315, 0.1817, 0.6521], ["O", "8d", 0.0179, 0.5584, 0.7236], ["O", "8d", 0.1694, 0.0881, 0.8818], ["O", "8d", 0.2625, 0.5536, 0.0762], ["S", "4c", 0.2033, 0.25, 0.8243]], "relaxed_in": "r²SCAN+rVV10", "starting_structure": "a measured one from the Crystallography Open Database"}, "values": {"refractive_index_at_long_wavelengths": 1.78, "electronic_permittivity": 3.16, "refractive_index_at_589_nm": 1.85, "refractive_index_at_589_nm_by_polarisation": {"along a": 1.59, "along b": 2.06, "along c": 1.87}, "birefringence_at_long_wavelengths": 0.381, "birefringence_at_589_nm": 0.469, "abbe_number": 11, "onset_of_direct_absorption_at_1_per_μm_eV": 3.07, "onset_above_band_gap_eV": 0.03, "onset_of_direct_absorption_at_10_per_μm_eV": 3.3, "direct_absorption_at_589_nm_per_μm": 0, "efficiency_of_an_ideal_solar_cell_0.5_μm_thick_by_direct_absorption_percent": 3.7}, "ground_state": {"method": "r²SCAN+rVV10", "program": "dft", "energy_above_hull_meV_per_atom": 133, "magnetic_order": "antiferromagnetic"}, "notes_on_the_results": {"notes": ["Every transition is moved up by 1.46 eV, which makes the least direct gap 3.04 eV, as in HSE06. That is also its band gap, to within 0.02 eV.", "The transition across r²SCAN+rVV10's least direct gap, at Γ, is forbidden or nearly so: its Kane energy 2|p|²/m is under 0.01 eV. The first transition at that point whose mean Kane energy is 1 eV or more lies 1.88 eV higher.", "The polarisations' onsets lie close together: their spread, from where one reaches 1 per μm to where all do, is 0.03 eV.", "Up to 10 eV, the mean ε₂, smoothed by 0.1 eV, has peaks of 2.1 at 3.4 eV, 6.4 at 5.1 eV, 1.6 at 7.0 eV and 2.5 at 9.0 eV.", "Sunlight (AM1.5G) offers 1.7 mA/cm² above the band gap of 3.03 eV, of which a film 500 nm thick on a mirror, with no reflection at its front, absorbs 1.5. With only the radiative loss of a perfect absorber with that gap, a film's efficiency would be 3.7%."]}, "run_times": {"this_property": ["HSE06 single point with band energies (80 atoms, 12 k-points, bands at 7 k-points, spin-polarised): 77 s on 32 vCPUs (AMD EPYC).", "r²SCAN+rVV10 single point with independent-particle optics (80 atoms, 60 k-points, 30-point k-mesh for the optics, 396 bands, k·p interpolation between the k-points, spin-polarised): 2.8 min on 16 vCPUs (AMD EPYC).", "r²SCAN+rVV10 single point with independent-particle optics (80 atoms, 60 k-points, 1 k-point for the optics, 125 empty bands, spin-polarised): 3.0 min on 16 vCPUs (AMD EPYC).", "Together these used 2.2 vCPU-hours."]}}